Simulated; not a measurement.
{"formula": "CeZnPO", "space_group": "R-3m", "property": "lattice thermal conductivity", "of": {"temperature_K": 300}, "method": {"name": "the phonons' Boltzmann equation with three-phonon, four-phonon and isotope scattering but none by spins, and wave-like tunnelling between branches, on forces from r²SCAN", "program": "The DFT code, phono3py 4.13 and FourPhonon 1.3, with our own scripts for the force constants", "known_error": "In our test of r²SCAN near 300 K on 44 crystals that are bonded in three dimensions, it lay typically 13% above single crystals' measured values and 50% above polycrystals', and one in ten was off by a factor of 2. None of those was a metal or a magnet, or held hydrogen."}, "notes": ["The crystal is taken as perfectly ordered, and any mixing of its elements on one kind of site, as in a solid solution, would usually lower the conductivity, and greatly if their masses differ widely.", "The conductivity is a mean over directions, for the perfect lattice as it is at 0 K, whether or not that survives to this temperature.", "The force constants were fitted to the forces in 54 randomly displaced supercells, with Born charges found by perturbation theory with PBEsol+U, on the crystal as relaxed in that, with a U of 4 eV on Ce.", "The forces are those of the antiferromagnetic state that was calculated, at 0 K. Heat that the spins carry is left out, and so is their scattering of phonons. That scattering would lower the lattice's part, above all where the spins are disordered. In our test at 300 K, MnF₂, MnO and MnTe, and NiO and Fe₂O₃ with a U, came out at 0.7 to 1.4 times their measured conductivities, but Cr₂O₃ at 3.4 times.", "The strongest bonds set the cubic forces' share, which says little of a loosely held atom.", "The carriers' medians are weighted by the heat that each mode carries, and that of the free path needn't be the product of the other two. These medians follow whichever modes still carry the heat, so more scattering can raise them.", "Branches are counted from the lowest at each wavevector.", "The phonons' mesh has 1,521 wavevectors, and a listed mode's share of the heat is that of all its equivalent wavevectors together. The modes nearest Γ also stand for the longer waves that the mesh misses, so their shares, and those of the lowest frequencies, depend on the mesh.", "Tunnelling between branches is in the conductivity, and is left out of the shares of the heat and of the medians.", "The heat capacity and the diffusivity too are the vibrations' alone.", "Wavevectors q are in the reciprocal axes of the conventional cell.", "The remaining notes are on the crystal's structure and ground state.", "r²SCAN leaves the 4f electron of trivalent Ce at the Fermi level, which can make an insulator a metal. A partly filled 4f shell has several states in r²SCAN, and a calculation can end in one that is up to 0.1 eV per atom above the lowest.", "Beside the open 4f shell of trivalent Ce, Eu or Yb, the gap in r²SCAN usually opens at the 4f levels, and was 4 to 8 times too narrow in our tests on five oxides.", "r²SCAN can choose the wrong magnetic order, or give one to a crystal that really has none."], "caution": "Some of these results are doubtful; see the notes after them.", "structure": {"cell": {"a": 3.99, "c": 31.245}, "sites": [["Ce", "6c", 0, 0, 0.1185], ["Zn", "6c", 0, 0, 0.304], ["P", "6c", 0, 0, 0.3849], ["O", "6c", 0, 0, 0.1949]], "relaxed_in": "r²SCAN", "starting_structure": "a calculated one from the Materials Project"}, "values": {"conductivity_W_per_m_K": 7.6, "conductivity_by_axis_W_per_m_K": {"a": 8.6, "b": 8.6, "c": 5.4}, "isotopically_pure_conductivity_W_per_m_K": 7.7, "conductivity_in_100_nm_grains_W_per_m_K": 4.1, "conductivity_by_axis_within_one_100_nm_grain_W_per_m_K": {"a": 5.0, "b": 5.0, "c": 2.5}, "frequency_below_which_heat_is_carried_in_100_nm_grains_cm-1": {"50%": 77, "90%": 134}, "percent_of_heat_by_the_lowest_three_branches_in_100_nm_grains": 65, "lattice_thermal_diffusivity_mm2_per_s": 3.6, "isochoric_heat_capacity_MJ_per_m3_K": 2.08, "heat_carriers": {"median_free_path_nm": 67, "median_speed_km_per_s": 2.7, "median_lifetime_ps": 25, "percent_of_heat_capacity_that_carries_half_the_heat": 0.7}, "frequency_below_which_heat_is_carried_cm-1": {"50%": 48, "90%": 113}, "percent_of_heat_by_frequency_cm-1": {"0 to 20": 6, "20 to 40": 25, "40 to 60": 27, "60 to 80": 14, "80 to 100": 14, "100 to 120": 6, "120 to 140": 3, "over 140": 5}, "percent_of_heat_by_branch": {"1": 28, "2": 24, "3": 26, "4": 3, "5": 5, "6": 2, "7 to 24": 12}, "modes_that_carry_the_most_heat": [{"branch": 3, "at": "q = (1/13, 0, 0)", "equivalent_wavevectors": 6, "frequency_cm-1": 41, "speed_km_per_s": 5.3, "lifetime_ps": 53, "percent_of_heat": 5.0}, {"branch": 3, "at": "q = (0, 1/13, 1/3)", "equivalent_wavevectors": 6, "frequency_cm-1": 43, "speed_km_per_s": 5.2, "lifetime_ps": 58, "percent_of_heat": 4.3}, {"branch": 3, "at": "q = (0, 0, 1/3)", "equivalent_wavevectors": 2, "frequency_cm-1": 18, "speed_km_per_s": 5.2, "lifetime_ps": 320, "percent_of_heat": 3.8}, {"branch": 2, "at": "q = (1/13, 0, 1/3)", "equivalent_wavevectors": 6, "frequency_cm-1": 24, "speed_km_per_s": 2.8, "lifetime_ps": 130, "percent_of_heat": 2.9}, {"branch": 2, "at": "q = (1/13, 0, 0)", "equivalent_wavevectors": 6, "frequency_cm-1": 23, "speed_km_per_s": 2.9, "lifetime_ps": 100, "percent_of_heat": 2.8}, {"branch": 1, "at": "q = (1/13, 0, 0)", "equivalent_wavevectors": 6, "frequency_cm-1": 22, "speed_km_per_s": 3.0, "lifetime_ps": 90, "percent_of_heat": 2.7}, {"branch": 3, "at": "q = (1/13, 0, 1/3)", "equivalent_wavevectors": 6, "frequency_cm-1": 44, "speed_km_per_s": 5.1, "lifetime_ps": 34, "percent_of_heat": 2.5}, {"branch": 1, "at": "q = (1/13, 0, 1/3)", "equivalent_wavevectors": 6, "frequency_cm-1": 24, "speed_km_per_s": 2.9, "lifetime_ps": 100, "percent_of_heat": 2.4}], "heat_capacity_weighted_anharmonic_linewidth_percent_of_frequency": 2.5, "cubic_forces_at_classical_thermal_displacements_percent_of_harmonic": 18, "four_phonon_percent_of_heat_carrying_phonons_scattering": 5, "tunnelling_percent_of_conductivity": 2}, "ground_state": {"method": "r²SCAN", "program": "dft", "energy_above_hull_meV_per_atom": 0, "magnetic_order": "antiferromagnetic"}, "notes_on_the_results": {"notes": ["The conductivity would be 6% higher without four-phonon scattering, and 1% lower in the relaxation-time approximation.", "Our own correction for the longest sound waves, which phono3py's mesh samples poorly, gives 11% of the conductivity.", "The grains' walls are taken to scatter every phonon. The conductivity in grains includes 0.15 W/(m K) of tunnelling, which was calculated again with the walls' scattering added to the modes' widths. The values by axis within one grain include tunnelling.", "By the fitted force constants, the lowest optical mode at Γ is 75 cm⁻¹, moving the atoms mostly perpendicular to c, with 49% of its kinetic energy on Zn, 30% on Ce and 20% on P; and the lowest mode of the waves that double the cell, at q = (0, 0, 3/2), is 36 cm⁻¹, moving the atoms mostly perpendicular to c, with 72% of its kinetic energy on Ce and 13% on Zn. Under 40 cm⁻¹ the fit can be off by tens of cm⁻¹, and can hide a weak instability. A mode can be low because its atoms are heavy, so these shares needn't show which atom is held most loosely.", "The fitted force constants give no imaginary phonon.", "Its harmonic spectrum, by frozen waves, isn't settled, since shifts of the atoms by about 0.003 Å changed the energy or the moments by more than harmonic forces allow. So its stability isn't known, and the same may have spoilt the numbers here."]}, "run_times": {"this_property": ["Drawing of randomly displaced supercells: 1 s on 4 vCPUs (AMD EPYC).", "r²SCAN single point, 58 runs (spin-polarised): from 51 s (48 atoms, 9 k-points) to 9.0 min (80 atoms, 24 k-points) on 16 vCPUs (AMD EPYC), summing to 1.9 h.", "PBEsol+U single point, 5 runs (16 atoms, spin-polarised): from 13 s (25 k-points, light settings) to 46 s (169 k-points) on 4 vCPUs (AMD EPYC), summing to 1.9 min.", "PBEsol+U search for the lowest filling of the orbitals, 2 runs (16 atoms, 16 k-points, spin-polarised, light settings): 11 s to 4.5 min each on 4 vCPUs (AMD EPYC).", "PBEsol+U relaxation (16 atoms, 49 k-points, spin-polarised, 7 steps): 90 s on 4 vCPUs (AMD EPYC).", "PBEsol+U single point with band energies (16 atoms, 169 k-points, bands at 41 k-points, spin-polarised): 19 s on 16 vCPUs (AMD EPYC).", "PBEsol+U single point with band energies, 2 runs (16 atoms, 169 k-points, spin-polarised): 27 s (bands at 6 k-points) and 41 s (bands at 14 k-points) on 4 vCPUs (AMD EPYC).", "PBEsol+U DFPT permittivity and Born charges with their ground state (16 atoms, 100 k-points, 240-point k-mesh for the field's response in a reduced basis, spin-polarised): 6.1 min on 32 vCPUs (AMD EPYC).", "phono3py and FourPhonon, phonon Boltzmann transport with three-phonon scattering and randomly sampled four-phonon processes, after a fit of force constants to given forces (8 atoms, 1,521 three-phonon q-points): 3.7 min on 16 vCPUs (AMD EPYC).", "Together these used 36 vCPU-hours."]}}